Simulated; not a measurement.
{"material": "amorphous Hf₀.₉Al₀.₁O₁.₁₉N₀.₅₁ on monolayer MoS₂", "family": "amorphous insulators on monolayer channels", "design": {"channel": "MoS2", "host": "Hf", "guest": "Al", "share": 0.1, "nitrogen": 0.3}, "what": "one cell of amorphous Hf₀.₉Al₀.₁O₁.₁₉N₀.₅₁", "formula": "Al4Hf35N20O46", "method": "Quenched from the melt with the learned potential PET-MAD, which also gave the vibrations, and relaxed with its cell in r²SCAN (our DFT code). The gap with vibrations is from one snapshot, so its difference from the gap at rest is noisy. A gap is at Γ. It passes over one filled level for every 20 anions, and up to as many empty ones that are spread over fewer than ten atoms. The optical permittivity is from r²SCAN in VASP.", "check_against_measurements": {"summary": "This method failed its check, against 20 barriers for holes by photoemission on MoS₂ and WS₂ of one or more layers. A change of insulator was 1.31 eV off (root mean square), where 0.5 was allowed and predicting no change gives 1.28. The values were 1.0 eV off, and the worst, one each of TiO₂ and ZnO, 2.5 eV. Three changes of channel on silica were 0.95 eV off, against 0.57. Six conduction edges by internal photoemission were from 0.4 eV too low to 1.4 eV too high. These figures are from before hydrogen was tethered to the anions in the melt. The channel's gap, which the barrier for electrons subtracts, is unchecked, as are the density, the permittivity and the bonds.", "properties": {}}, "caveats": ["By our own rule, a cell is partly crystallised if its cations' strongest Bragg peak is over half a perfect crystal's. Glassy ones have 0.15 to 0.4 of it, and some lie between.", "The hybrid's gaps of these glasses can miss those of real films by about 2 eV either way. Silica's is 9.9 eV against a measured 8.9 (Afanas'ev and Stesmans, 2000)."], "quench_ps": 13.8, "partly_crystallised": false, "density_g_cm3": 9.035, "optical_permittivity_zz": 5.018, "gap_ev": {"r2scan": 3.519, "hse06": 4.344, "dielectric_dependent_pbe0": 4.684, "dielectric_dependent_pbe0_with_vibrations": 4.552}, "cations": {"Al": {"anions_around": 4.25, "median_bond_angstrom": 1.802}, "Hf": {"anions_around": 6.057, "median_bond_angstrom": 2.123}}, "largest_force_left_ev_angstrom": 0.032, "structure_from_learned_potential": {"lattice_angstrom": [[11.036, 0.0, 0.0], [0.0, 11.036, 0.0], [0.0, 0.0, 11.036]], "sites_fractional": [["O", 0.2033, 0.4673, 0.9208], ["O", 0.0697, 0.854, 0.3486], ["O", 0.0511, 0.6272, 0.2334], ["O", 0.3256, 0.3752, 0.3754], ["O", 0.7799, 0.4003, 0.3371], ["O", 0.702, 0.5953, 0.1522], ["Hf", 0.0887, 0.4668, 0.089], ["Hf", 0.7496, 0.5165, 0.4942], ["Hf", 0.392, 0.4022, 0.0967], ["Hf", 0.0255, 0.1852, 0.8957], ["Hf", 0.3346, 0.8454, 0.83], ["Hf", 0.6011, 0.6727, 0.0043], ["Hf", 0.7622, 0.8769, 0.539], ["N", 0.3253, 0.8238, 0.4035], ["O", 0.4298, 0.6234, 0.2654], ["O", 0.9853, 0.5436, 0.7347], ["Hf", 0.7029, 0.1351, 0.0479], ["N", 0.5184, 0.3657, 0.228], ["O", 0.9348, 0.5198, 0.4425], ["Hf", 0.9449, 0.9612, 0.2498], ["O", 0.8919, 0.2519, 0.7882], ["O", 0.382, 0.2876, 0.9498], ["Hf", 0.6921, 0.2445, 0.4054], ["Al", 0.5671, 0.9015, 0.7021], ["O", 0.6815, 0.7934, 0.7044], ["O", 0.7161, 0.216, 0.22], ["N", 0.5974, 0.3814, 0.4911], ["O", 0.0712, 0.7798, 0.5878], ["O", 0.308, 0.3037, 0.5932], ["Hf", 0.2574, 0.6755, 0.2691], ["Hf", 0.8613, 0.9128, 0.947], ["Hf", 0.2597, 0.7872, 0.5723], ["O", 0.0642, 0.3374, 0.5441], ["Hf", 0.2228, 0.125, 0.6169], ["O", 0.5251, 0.1521, 0.449], ["O", 0.0143, 0.5979, 0.9836], ["N", 0.4128, 0.0148, 0.2618], ["O", 0.2569, 0.5171, 0.149], ["Hf", 0.6596, 0.7391, 0.2878], ["O", 0.535, 0.0713, 0.046], ["O", 0.4456, 0.8648, 0.6061], ["N", 0.6959, 0.3154, 0.988], ["Hf", 0.8166, 0.6585, 0.7318], ["Hf", 0.2301, 0.9555, 0.3107], ["O", 0.8971, 0.472, 0.1516], ["O", 0.5772, 0.8079, 0.1434], ["N", 0.8302, 0.7009, 0.542], ["Al", 0.3757, 0.5535, 0.6777], ["N", 0.7671, 0.4729, 0.6734], ["N", 0.2305, 0.9425, 0.6866], ["Al", 0.9366, 0.4384, 0.3055], ["N", 0.027, 0.9988, 0.8947], ["O", 0.8673, 0.9759, 0.423], ["Hf", 0.427, 0.9094, 0.108], ["N", 0.2569, 0.1111, 0.4244], ["O", 0.6404, 0.0154, 0.6186], ["O", 0.9734, 0.1468, 0.324], ["N", 0.2647, 0.8223, 0.1576], ["N", 0.1087, 0.0272, 0.175], ["N", 0.1502, 0.2219, 0.7746], ["Hf", 0.4742, 0.9512, 0.4406], ["N", 0.3064, 0.9876, 0.9706], ["N", 0.4664, 0.4321, 0.7439], ["O", 0.2183, 0.4853, 0.6882], ["O", 0.4512, 0.7619, 0.9541], ["O", 0.6872, 0.5956, 0.8582], ["Hf", 0.495, 0.2894, 0.6199], ["Hf", 0.1434, 0.9093, 0.0321], ["Hf", 0.691, 0.3996, 0.1502], ["Hf", 0.7619, 0.1236, 0.7165], ["N", 0.7529, 0.0497, 0.8867], ["O", 0.3902, 0.1662, 0.7333], ["Hf", 0.0373, 0.9205, 0.7125], ["Hf", 0.8959, 0.6649, 0.1169], ["O", 0.2902, 0.2499, 0.1726], ["Hf", 0.4782, 0.4866, 0.3768], ["O", 0.3797, 0.5498, 0.5211], ["Hf", 0.1336, 0.608, 0.8243], ["O", 0.8661, 0.9765, 0.6621], ["N", 0.8223, 0.2217, 0.5402], ["O", 0.9285, 0.789, 0.8044], ["Hf", 0.9946, 0.7009, 0.4279], ["Hf", 0.1104, 0.2113, 0.2079], ["O", 0.0821, 0.3817, 0.2836], ["Hf", 0.4233, 0.1083, 0.9057], ["N", 0.3055, 0.6902, 0.7291], ["O", 0.8258, 0.0085, 0.1155], ["O", 0.7739, 0.7579, 0.0026], ["O", 0.5272, 0.4992, 0.0057], ["O", 0.6221, 0.6075, 0.4053], ["O", 0.9794, 0.8341, 0.092], ["Hf", 0.2836, 0.3422, 0.7968], ["O", 0.0516, 0.0705, 0.5838], ["O", 0.1692, 0.6206, 0.4419], ["O", 0.4911, 0.9573, 0.824], ["Hf", 0.3861, 0.1961, 0.3201], ["Hf", 0.9309, 0.3731, 0.6602], ["Al", 0.9384, 0.1158, 0.4791], ["N", 0.6298, 0.873, 0.4051], ["N", 0.0549, 0.283, 0.0499], ["O", 0.8456, 0.7569, 0.2814], ["Hf", 0.6354, 0.418, 0.8363], ["O", 0.1699, 0.7783, 0.8976], ["O", 0.628, 0.251, 0.7397], ["Hf", 0.2053, 0.4371, 0.4968]]}, "structure_after_r2scan": {"lattice_angstrom": [[11.146, -0.203, 0.072], [-0.203, 10.916, -0.004], [0.072, -0.004, 11.139]], "sites_fractional": [["O", 0.197, 0.4635, 0.9206], ["O", 0.0619, 0.8479, 0.3561], ["O", 0.9832, 0.6186, 0.2703], ["O", 0.3256, 0.3768, 0.3788], ["O", 0.7762, 0.4131, 0.3349], ["O", 0.696, 0.5984, 0.1516], ["Hf", 0.0789, 0.4566, 0.0801], ["Hf", 0.7472, 0.5194, 0.497], ["Hf", 0.3844, 0.4054, 0.1013], ["Hf", 0.013, 0.1787, 0.8869], ["Hf", 0.3373, 0.8433, 0.839], ["Hf", 0.597, 0.6745, 0.0035], ["Hf", 0.7598, 0.8787, 0.5372], ["N", 0.324, 0.8209, 0.4039], ["O", 0.4475, 0.6277, 0.2649], ["O", 0.9869, 0.5463, 0.7319], ["Hf", 0.7138, 0.1386, 0.0464], ["N", 0.5112, 0.365, 0.2293], ["O", 0.933, 0.4984, 0.4673], ["Hf", 0.9379, 0.953, 0.2517], ["O", 0.9014, 0.2617, 0.7685], ["O", 0.3783, 0.2874, 0.9549], ["Hf", 0.6963, 0.2467, 0.401], ["Al", 0.5657, 0.9015, 0.6977], ["O", 0.6758, 0.7907, 0.6993], ["O", 0.716, 0.2213, 0.2161], ["N", 0.598, 0.3797, 0.4896], ["O", 0.0826, 0.7683, 0.5997], ["O", 0.3145, 0.3019, 0.597], ["Hf", 0.2805, 0.676, 0.2771], ["Hf", 0.8698, 0.9143, 0.9502], ["Hf", 0.2686, 0.7914, 0.5802], ["O", 0.0756, 0.3256, 0.5434], ["Hf", 0.2233, 0.1236, 0.6163], ["O", 0.5286, 0.1516, 0.4431], ["O", 0.0136, 0.5978, 0.9871], ["N", 0.4121, 0.0185, 0.2595], ["O", 0.2474, 0.5199, 0.1517], ["Hf", 0.6463, 0.744, 0.2841], ["O", 0.5474, 0.0675, 0.0372], ["O", 0.4463, 0.8708, 0.6002], ["N", 0.6933, 0.3181, 0.9853], ["Hf", 0.8107, 0.6617, 0.7323], ["Hf", 0.2248, 0.9525, 0.3145], ["O", 0.8851, 0.4654, 0.1374], ["O", 0.5731, 0.8121, 0.1381], ["N", 0.8343, 0.7037, 0.5415], ["Al", 0.3799, 0.5536, 0.6807], ["N", 0.7624, 0.4752, 0.6754], ["N", 0.2316, 0.9425, 0.6888], ["Al", 0.9325, 0.4597, 0.3012], ["N", 0.0379, 0.9915, 0.8944], ["O", 0.8659, 0.9764, 0.4242], ["Hf", 0.4282, 0.9139, 0.1095], ["N", 0.2635, 0.106, 0.4272], ["O", 0.6459, 0.0169, 0.6189], ["O", 0.9754, 0.1427, 0.3233], ["N", 0.2664, 0.819, 0.1617], ["N", 0.1103, 0.0206, 0.1804], ["N", 0.1512, 0.2123, 0.7761], ["Hf", 0.4763, 0.9569, 0.4362], ["N", 0.3127, 0.9894, 0.9741], ["N", 0.4706, 0.4317, 0.7445], ["O", 0.2231, 0.4821, 0.6924], ["O", 0.4505, 0.7597, 0.9522], ["O", 0.6834, 0.5983, 0.859], ["Hf", 0.4974, 0.2871, 0.6251], ["Hf", 0.1461, 0.908, 0.0354], ["Hf", 0.6873, 0.4025, 0.1465], ["Hf", 0.7697, 0.1289, 0.712], ["N", 0.7907, 0.0708, 0.8888], ["O", 0.3901, 0.165, 0.7369], ["Hf", 0.0385, 0.9186, 0.7105], ["Hf", 0.8817, 0.664, 0.117], ["O", 0.2834, 0.2522, 0.1783], ["Hf", 0.4847, 0.4841, 0.3814], ["O", 0.3853, 0.5531, 0.524], ["Hf", 0.1331, 0.6055, 0.8261], ["O", 0.8669, 0.9778, 0.663], ["N", 0.8237, 0.2231, 0.5339], ["O", 0.9258, 0.7901, 0.8037], ["Hf", 0.0026, 0.6927, 0.4455], ["Hf", 0.1038, 0.2086, 0.2023], ["O", 0.064, 0.3832, 0.2628], ["Hf", 0.4319, 0.1123, 0.906], ["N", 0.3104, 0.6909, 0.7319], ["O", 0.833, 0.0128, 0.1153], ["O", 0.7703, 0.7601, 0.9976], ["O", 0.5239, 0.4992, 0.0128], ["O", 0.6251, 0.6113, 0.4094], ["O", 0.9799, 0.8294, 0.0901], ["Hf", 0.2814, 0.3364, 0.8015], ["O", 0.0545, 0.0633, 0.5772], ["O", 0.1698, 0.6066, 0.4317], ["O", 0.4937, 0.9588, 0.8202], ["Hf", 0.3879, 0.1986, 0.3176], ["Hf", 0.9344, 0.3848, 0.6399], ["Al", 0.9421, 0.1169, 0.4777], ["N", 0.6273, 0.8773, 0.4052], ["N", 0.0501, 0.272, 0.0408], ["O", 0.8205, 0.7854, 0.2578], ["Hf", 0.6386, 0.4183, 0.8333], ["O", 0.1748, 0.7724, 0.9053], ["O", 0.6283, 0.2455, 0.7416], ["Hf", 0.2145, 0.4354, 0.5045]]}, "run_times": ["r²SCAN and HSE06 on the channel in our DFT code, 2 runs (3 to 12 atoms): 8 to 30 s each on 16 vCPUs (AMD EPYC, Intel Xeon).", "melt, quench and vibrations of the glass with PET-MAD, 6 runs (105 atoms): 884 to 3,028 s each on 4 vCPUs (AMD EPYC, Intel Xeon).", "r²SCAN relaxation of the glass in our DFT code, 6 runs (105 atoms): 165 to 512 s each on 16 vCPUs (AMD EPYC, Intel Xeon).", "levels of the glass in our DFT code, once with HSE06 and twice with dielectric-dependent PBE0, 6 runs (105 atoms): 536 to 952 s each on 16 vCPUs (AMD EPYC, Intel Xeon).", "melt and quench of the film with PET-MAD, 16 runs (122 atoms): 1,009 to 1,799 s each on 4 vCPUs (AMD EPYC, Intel Xeon).", "relaxation of the sheet on the film with PET-MAD and D3, 16 runs (158 atoms): 444 to 797 s each on 4 vCPUs (AMD EPYC).", "r²SCAN+rVV10 relaxation of the stack in our DFT code, 16 runs (158 atoms): 113 to 190 s each on 16 vCPUs (AMD EPYC, Intel Xeon)."]}